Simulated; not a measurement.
{"formula": "BaRhIn5", "space_group": "P4/mmm", "property": "electric field gradients and quadrupole couplings", "method": {"name": "r²SCAN", "program": "dft", "known_error": "In our tests on 74 crystals, 83 quadrupole couplings of various elements lay typically 10% from the measured ones, and within 25% four times in five, though small ones can be far off."}, "notes": ["The gradients are for atoms at rest. Vzz is the tensor's principal value of largest size. A coupling is the size of eQVzz/h, for the isotope's tabulated quadrupole moment Q (Stone, IAEA, INDC(NDS)-0833, 2021). A site's number counts its element's sites in the structure's order.", "Spin–orbit coupling is left out, which can move the gradients at and beside In. In our tests it moved some heavy elements' by next to nothing, and Bi's in Bi₂Se₃ by over half."], "caution": "Some of these results are doubtful; see the notes after them.", "values": {"sites": {"Ba": {"Vzz_1e21_V_per_m2": 2.01, "asymmetry": 0.0, "isotope": "137Ba", "quadrupole_coupling_size_MHz": 11.5, "highest_NQR_line_MHz": 5.75}, "Rh": {"Vzz_1e21_V_per_m2": -2.13, "asymmetry": 0.0}, "In1": {"Vzz_1e21_V_per_m2": 4.6, "asymmetry": 0.0, "Vzz_axis": "along c", "isotope": "115In", "quadrupole_coupling_size_MHz": 85.9, "highest_NQR_line_MHz": 14.3}, "In2": {"Vzz_1e21_V_per_m2": 19.1, "asymmetry": 0.37, "Vzz_axis": "at right angles to c", "isotope": "115In", "quadrupole_coupling_size_MHz": 356, "highest_NQR_line_MHz": 58.7}}}, "structure": {"cell": {"a": 4.795, "c": 7.892}, "sites": [["Ba", "1a", 0, 0, 0], ["Rh", "1b", 0, 0, 0.5], ["In", "1c", 0.5, 0.5, 0], ["In", "4i", 0, 0.5, 0.3146]], "relaxed_in": "r²SCAN", "starting_structure": "a calculated one from the Alexandria database"}, "ground_state": {"method": "r²SCAN", "program": "dft", "energy_above_hull_meV_per_atom": 107, "magnetic_order": "none"}, "notes_on_the_results": {"notes": ["By Löwdin's projections, In1's p orbital along the axis of Vzz holds 0.59 electrons, and the two across it 0.62 each on average; In2's p orbital along the axis of Vzz holds 0.46 electrons, and the two across it 0.68 each on average. These counts move charge from anions to cations, so they compare only between sites with like neighbours, and to about 0.03 electron. In our tests such counts followed large changes of a gradient, but not always those of about 10%.", "At Ba and Rh, a coarser mesh of k-points may change the gradient by up to a quarter, or by 0.04 × 10²¹ V/m² where it is small."]}, "run_times": {"this_property": ["r²SCAN single point with electric field gradients (7 atoms, 2,268 k-points): 19 s on 16 vCPUs (Intel Xeon).", "r²SCAN single point with electric field gradients (7 atoms, 1,000 k-points): 28 s on 4 vCPUs (Intel Xeon).", "r²SCAN single point (7 atoms, 500 k-points): 41 s on 4 vCPUs (Intel Xeon).", "Together these used 9.7 vCPU-minutes."]}}